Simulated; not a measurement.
{"material": "YTe on CdTe(001)", "family": "metallic compounds on III–V and II–VI semiconductors", "design": {"semiconductor": "CdTe", "face": "(001)", "contact": "YTe"}, "name": "YTe on CdTe(001)", "semiconductor": "CdTe", "semiconductor_face": "(001)", "contact": "YTe", "contact_structure": "relaxed from COD 9008769", "contact_space_group": "Fm-3m", "spin": "none, so any magnetic order is left out", "terminating_element": null, "segregated_element": null, "method": "Periodic cells of alternating semiconductor and contact, each with two interfaces and its own orientation of the contact, which takes the strain. The learned potential PET-MAD chose each cell's endings and arrangement. Our DFT code then relaxed all but the semiconductor's middle in r²SCAN (PAW, 480 eV). A barrier joins r²SCAN's Fermi level to the bulk's HSE06 band edges through the electrostatic potential in that middle, with spin–orbit coupling in the valence edge. It and the interface energy are means of the cell's two interfaces. The interface energy is against the bulk semiconductor and the strained contact, whose strain energy is the learned potential's, at the chemical potentials given, which are in the middle of any range that is left free, and against the pure element for any added atoms. That with no reservoir has each cell at the potentials that favour it least, of those that the two crystals allow. A relaxation has settled once its forces are under 0.12 eV/Å and the next step promises under 0.03 eV, or once they are under 0.35 eV/Å and two steps have gained under 0.03 eV.", "check_against_measurements": {"summary": "This method failed its comparison with measurements on such contacts. Against 47 published barriers of cleanly laid contacts on III–V crystals, nearly all pure metals and two on an antimony-covered face, it was 0.30 eV off (root mean square), and 0.19 eV too low on average. The difference between two contacts on one crystal was 0.22 eV off, which is worse than the 0.17 eV of predicting none, though the difference between two semiconductors under one metal did beat that. These compounds, the ordered alloys and interface energies are unchecked. So these values are this method's, and aren't known to be a real contact's.", "properties": {}}, "notes": ["every interface is clean and at 0 K; the search lets the outer 3 to 4 Å of each crystal mix, which for a reactive metal can take up most or all of the contact, as that may be only 11 Å thick", "the search is short and can miss the lowest arrangement, and the barriers have no image lowering or band bending", "the k-mesh is shifted to leave out the zone's centre, so states at a band's very edge aren't sampled; a negative barrier means that the Fermi level lies in the band, and its size is rough", "VASP supplied the band edges' small steps from the k-mesh to the true extrema, and the spin–orbit shift", "the comparison with measurements above has no II–VI crystal; in a separate one, electron barriers on ZnS, ZnTe and CdTe were nearly 0.4 eV too low"], "caution": "Some of these results are doubtful; see the notes after them.", "electron_barrier_eV": 0.1, "hole_barrier_eV": 1.14, "hse06_band_gap_eV": 1.24, "interface_energy_J_per_m2": -0.44, "interface_energy_with_no_reservoir_J_per_m2": -0.16, "values_are": "means over the cells", "cells_without_a_result": 0, "barrier_standard_error_eV": 0.11, "barrier_standard_error_is": "from these cells' scatter", "chemical_potentials_against_the_elements_eV": {"Cd": -0.57, "Te": -0.57, "Y": -2.51}, "cells": [{"contact_face": "(100)", "contact_strains_percent": [-4.8, -4.8], "area_angstrom2": 86.1, "formula": "Cd28Te57Y23", "electron_barrier_eV": -0.12, "hole_barrier_eV": 1.36, "interface_energy_J_per_m2": -0.64, "rough_electron_barriers_at_the_semiconductors_upper_and_lower_faces_from_the_field_in_its_middle_eV": [-0.18, -0.06], "k_mesh": [4, 4, 1], "largest_force_eV_per_angstrom": 0.047, "relaxation_settled": true, "thickest_mixed_layer_angstrom": 0.0, "contact_atoms": 48, "contact_atoms_over_3.6_angstrom_from_the_semiconductors": 39, "structure_from_the_learned_potential": {"lattice_angstrom": [[9.278, 0.0, 0.0], [0.0, 9.278, 0.0], [1.941, -3.65, 41.971]], "species": ["Te", "Te", "Te", "Te", "Te", "Y", "Y", "Y", "Y", "Te", "Te", "Te", "Te", "Cd", "Cd", "Cd", "Cd", "Te", "Te", "Te", "Te", "Cd", "Cd", "Cd", "Cd", "Te", "Te", "Te", "Te", "Cd", "Cd", "Cd", "Cd", "Te", "Te", "Te", "Te", "Cd", "Cd", "Cd", "Cd", "Te", "Te", "Te", "Te", "Cd", "Cd", "Cd", "Cd", "Te", "Te", "Te", "Te", "Cd", "Cd", "Cd", "Cd", "Te", "Te", "Te", "Te", "Cd", "Cd", "Cd", "Cd", "Te", "Te", "Te", "Te", "Y", "Y", "Y", "Y", "Te", "Te", "Te", "Te", "Te", "Y", "Y", "Y", "Y", "Y", "Te", "Te", "Te", "Te", "Te", "Y", "Y", "Y", "Y", "Y", "Te", "Te", "Te", "Te", "Te", "Y", "Y", "Y", "Y", "Y", "Te", "Te", "Te", "Te", "Te"], "cartesian_positions_angstrom": [[2.554, 6.847, -14.918], [7.813, 5.0, -14.821], [5.931, 8.786, -14.844], [4.22, 3.253, -14.834], [0.234, 1.362, -14.721], [3.055, 0.473, -14.533], [1.367, 4.218, -14.23], [6.819, 2.268, -13.561], [4.794, 6.943, -12.569], [2.781, 9.164, -11.574], [2.325, 4.89, -11.482], [7.014, 9.197, -11.461], [6.624, 4.596, -11.427], [0.216, 9.183, -10.014], [9.135, 4.762, -9.925], [4.486, 4.473, -9.608], [4.886, 0.118, -9.627], [0.017, 2.318, -8.403], [0.017, 6.995, -8.213], [4.643, 6.945, -8.183], [4.615, 2.285, -7.944], [7.112, 2.319, -6.554], [6.967, 6.96, -6.547], [2.147, 2.319, -6.527], [2.33, 6.96, -6.542], [6.959, 4.639, -4.92], [6.959, 9.278, -4.92], [2.32, 4.639, -4.92], [2.32, 9.278, -4.92], [0.0, 0.0, -3.28], [0.0, 4.639, -3.28], [4.639, 0.0, -3.28], [4.639, 4.639, -3.28], [0.0, 2.32, -1.64], [0.0, 6.959, -1.64], [4.639, 2.32, -1.64], [4.639, 6.959, -1.64], [2.32, 6.959, 0.0], [2.32, 2.32, 0.0], [6.959, 6.959, 0.0], [6.959, 2.32, 0.0], [2.32, 9.278, 1.64], [2.32, 4.639, 1.64], [6.959, 9.278, 1.64], [6.959, 4.639, 1.64], [4.639, 4.639, 3.28], [4.639, 0.0, 3.28], [9.278, 4.639, 3.28], [9.278, 0.0, 3.28], [4.639, 6.959, 4.92], [4.639, 2.32, 4.92], [9.278, 6.959, 4.92], [9.278, 2.32, 4.92], [6.961, 2.468, 6.555], [6.96, 6.776, 6.523], [2.32, 2.321, 6.546], [2.321, 6.956, 6.543], [6.992, 9.246, 7.939], [2.334, 9.276, 8.178], [2.277, 4.648, 8.216], [6.948, 4.653, 8.404], [9.16, 0.233, 9.622], [4.808, 9.126, 9.605], [4.505, 4.49, 9.936], [0.086, 4.838, 10.01], [0.069, 2.362, 11.458], [4.677, 1.978, 11.435], [4.388, 6.967, 11.482], [0.115, 7.408, 11.565], [2.329, 0.144, 12.562], [7.007, 2.176, 13.575], [5.061, 6.009, 14.234], [8.805, 7.689, 14.519], [7.913, 4.869, 14.744], [6.025, 8.855, 14.851], [0.492, 1.289, 14.847], [4.273, 3.175, 14.82], [2.432, 7.197, 14.926], [0.541, 1.361, 17.933], [6.098, 8.802, 17.982], [2.397, 6.953, 17.984], [7.949, 5.046, 17.897], [4.256, 3.238, 17.807], [5.177, 6.03, 17.757], [1.462, 4.16, 17.787], [7.037, 2.281, 17.834], [3.325, 0.458, 17.907], [8.876, 7.842, 17.814], [7.031, 2.292, 20.985], [3.339, 0.448, 21.066], [8.882, 7.861, 20.953], [5.162, 6.031, 20.93], [1.449, 4.168, 20.981], [2.384, 6.95, 21.043], [7.939, 5.084, 20.97], [4.243, 3.244, 20.932], [0.546, 1.37, 21.027], [6.11, 8.794, 20.998], [4.263, 3.221, 23.999], [0.543, 1.37, 24.154], [6.104, 8.814, 24.011], [2.35, 6.957, 24.105], [7.95, 5.079, 24.046], [8.859, 7.868, 24.12], [5.148, 6.027, 24.118], [1.471, 4.164, 24.19], [7.042, 2.302, 24.143], [3.33, 0.449, 24.248]]}, "structure_relaxed_in_r2scan": {"lattice_angstrom": [[9.278, 0.0, 0.0], [0.0, 9.278, 0.0], [1.976, -3.765, 42.028]], "species": ["Te", "Te", "Te", "Te", "Te", "Y", "Y", "Y", "Y", "Te", "Te", "Te", "Te", "Cd", "Cd", "Cd", "Cd", "Te", "Te", "Te", "Te", "Cd", "Cd", "Cd", "Cd", "Te", "Te", "Te", "Te", "Cd", "Cd", "Cd", "Cd", "Te", "Te", "Te", "Te", "Cd", "Cd", "Cd", "Cd", "Te", "Te", "Te", "Te", "Cd", "Cd", "Cd", "Cd", "Te", "Te", "Te", "Te", "Cd", "Cd", "Cd", "Cd", "Te", "Te", "Te", "Te", "Cd", "Cd", "Cd", "Cd", "Te", "Te", "Te", "Te", "Y", "Y", "Y", "Y", "Te", "Te", "Te", "Te", "Te", "Y", "Y", "Y", "Y", "Y", "Te", "Te", "Te", "Te", "Te", "Y", "Y", "Y", "Y", "Y", "Te", "Te", "Te", "Te", "Te", "Y", "Y", "Y", "Y", "Y", "Te", "Te", "Te", "Te", "Te"], "cartesian_positions_angstrom": [[2.486, 6.945, -14.92], [7.747, 5.122, -14.799], [5.917, 8.888, -14.896], [4.18, 3.343, -14.817], [0.233, 1.447, -14.74], [3.048, 0.549, -14.557], [1.314, 4.315, -14.278], [6.811, 2.343, -13.632], [4.87, 6.895, -12.755], [2.8, 9.141, -11.595], [2.298, 4.86, -11.486], [7.031, 9.217, -11.485], [6.622, 4.588, -11.386], [0.233, 9.172, -10.078], [9.152, 4.77, -9.943], [4.455, 4.46, -9.626], [4.892, 0.107, -9.684], [0.022, 2.306, -8.409], [0.01, 7.01, -8.217], [4.634, 6.94, -8.185], [4.611, 2.262, -7.954], [7.105, 2.317, -6.58], [6.958, 6.962, -6.572], [2.151, 2.318, -6.544], [2.32, 6.96, -6.564], [6.959, 4.639, -4.92], [6.959, 9.278, -4.92], [2.32, 4.639, -4.92], [2.32, 9.278, -4.92], [0.0, 0.0, -3.28], [0.0, 4.639, -3.28], [4.639, 0.0, -3.28], [4.639, 4.639, -3.28], [0.0, 2.32, -1.64], [0.0, 6.959, -1.64], [4.639, 2.32, -1.64], [4.639, 6.959, -1.64], [2.32, 6.959, 0.0], [2.32, 2.32, 0.0], [6.959, 6.959, 0.0], [6.959, 2.32, 0.0], [2.32, 9.278, 1.64], [2.32, 4.639, 1.64], [6.959, 9.278, 1.64], [6.959, 4.639, 1.64], [4.639, 4.639, 3.28], [4.639, 0.0, 3.28], [9.278, 4.639, 3.28], [9.278, 0.0, 3.28], [4.639, 6.959, 4.92], [4.639, 2.32, 4.92], [9.278, 6.959, 4.92], [9.278, 2.32, 4.92], [6.961, 2.473, 6.574], [6.959, 6.783, 6.535], [2.317, 2.315, 6.572], [2.32, 6.963, 6.562], [7.019, 9.248, 7.939], [2.349, 9.271, 8.2], [2.275, 4.652, 8.214], [6.96, 4.664, 8.407], [9.166, 0.24, 9.67], [4.844, 9.106, 9.632], [4.502, 4.505, 9.956], [0.099, 4.873, 10.05], [0.07, 2.394, 11.452], [4.701, 1.984, 11.401], [4.431, 6.945, 11.49], [0.112, 7.426, 11.602], [2.355, 0.156, 12.636], [6.99, 2.203, 13.621], [5.04, 6.004, 14.303], [8.785, 7.726, 14.608], [7.907, 4.902, 14.72], [5.998, 8.866, 14.821], [0.47, 1.31, 14.856], [4.235, 3.174, 14.79], [2.396, 7.162, 14.906], [0.518, 1.352, 17.941], [6.061, 8.799, 17.936], [2.367, 6.943, 17.953], [7.94, 5.036, 17.866], [4.233, 3.214, 17.794], [5.156, 6.008, 17.792], [1.449, 4.143, 17.846], [7.014, 2.275, 17.883], [3.292, 0.441, 17.934], [8.844, 7.839, 17.854], [7.012, 2.288, 21.062], [3.305, 0.441, 21.101], [8.861, 7.85, 21.05], [5.148, 6.007, 21.036], [1.442, 4.146, 21.066], [2.368, 6.932, 21.038], [7.934, 5.07, 20.962], [4.226, 3.223, 20.939], [0.518, 1.359, 21.05], [6.082, 8.786, 21.003], [4.246, 3.22, 24.031], [0.516, 1.362, 24.18], [6.094, 8.809, 24.061], [2.341, 6.932, 24.119], [7.938, 5.067, 24.043], [8.851, 7.855, 24.203], [5.144, 6.021, 24.197], [1.452, 4.145, 24.262], [7.02, 2.298, 24.21], [3.308, 0.436, 24.294]]}}, {"contact_face": "(110)", "contact_strains_percent": [6.4, 0.3], "area_angstrom2": 86.1, "formula": "Cd28Te52Y18", "electron_barrier_eV": 0.24, "hole_barrier_eV": 1.0, "interface_energy_J_per_m2": -0.28, "rough_electron_barriers_at_the_semiconductors_upper_and_lower_faces_from_the_field_in_its_middle_eV": [0.12, 0.36], "k_mesh": [4, 2, 1], "largest_force_eV_per_angstrom": 0.102, "relaxation_settled": true, "thickest_mixed_layer_angstrom": 2.4, "contact_atoms": 38, "contact_atoms_over_3.6_angstrom_from_the_semiconductors": 33, "structure_from_the_learned_potential": {"lattice_angstrom": [[4.639, 4.639, 0.0], [-9.278, 9.278, 0.0], [3.339, 0.438, 41.67]], "species": ["Te", "Te", "Te", "Y", "Y", "Y", "Te", "Te", "Te", "Te", "Y", "Te", "Cd", "Te", "Cd", "Cd", "Cd", "Te", "Te", "Te", "Te", "Cd", "Cd", "Cd", "Cd", "Te", "Te", "Te", "Te", "Cd", "Cd", "Cd", "Cd", "Te", "Te", "Te", "Te", "Cd", "Cd", "Cd", "Cd", "Te", "Te", "Te", "Te", "Cd", "Cd", "Cd", "Cd", "Te", "Te", "Te", "Te", "Cd", "Cd", "Cd", "Cd", "Te", "Te", "Te", "Te", "Cd", "Cd", "Cd", "Cd", "Te", "Te", "Te", "Te", "Y", "Y", "Te", "Te", "Te", "Y", "Y", "Y", "Te", "Te", "Te", "Y", "Y", "Y", "Te", "Te", "Te", "Y", "Y", "Y", "Te", "Te", "Te", "Y", "Y", "Y", "Te", "Te", "Te"], "cartesian_positions_angstrom": [[-6.453, 10.5, -16.225], [-0.338, 4.335, -16.222], [-3.508, 7.293, -16.207], [1.986, 6.717, -15.874], [-4.043, 12.822, -15.877], [-1.149, 9.659, -15.74], [-0.704, 0.849, -14.097], [-2.854, 11.086, -13.949], [0.13, 7.781, -13.9], [-7.003, 9.513, -11.428], [0.086, 2.322, -11.423], [-1.727, 4.706, -11.508], [1.057, 7.366, -11.0], [2.176, 4.638, -10.999], [-4.542, 13.206, -9.994], [-5.317, 9.139, -9.281], [-0.2, 4.724, -9.108], [-0.049, 7.316, -8.244], [-0.056, 2.074, -8.201], [-4.626, 6.644, -8.392], [-4.557, 11.446, -7.916], [-2.019, 11.579, -6.515], [2.24, 2.339, -6.53], [-2.426, 2.322, -6.578], [-2.491, 7.005, -6.613], [-6.959, 9.278, -4.92], [2.32, 4.639, -4.92], [-2.32, 4.639, -4.92], [-2.32, 9.278, -4.92], [0.0, 9.278, -3.28], [-4.639, 9.278, -3.28], [4.639, 4.639, -3.28], [0.0, 4.639, -3.28], [-4.639, 6.959, -1.64], [-4.639, 11.598, -1.64], [0.0, 2.32, -1.64], [0.0, 6.959, -1.64], [-2.32, 2.32, 0.0], [-2.32, 6.959, 0.0], [-2.32, 11.598, 0.0], [2.32, 2.32, 0.0], [-2.32, 4.639, 1.64], [-2.32, 9.278, 1.64], [-6.959, 9.278, 1.64], [2.32, 4.639, 1.64], [4.639, 4.639, 3.28], [0.0, 4.639, 3.28], [0.0, 9.278, 3.28], [-4.639, 9.278, 3.28], [0.0, 2.32, 4.92], [0.0, 6.959, 4.92], [-4.639, 6.959, 4.92], [-4.639, 11.598, 4.92], [-2.308, 11.737, 6.546], [2.314, 2.238, 6.563], [2.324, 7.072, 6.555], [-2.322, 6.753, 6.525], [-2.208, 9.244, 7.893], [2.138, 4.652, 8.04], [-2.303, 4.617, 8.375], [-6.961, 9.3, 8.365], [-4.251, 9.423, 9.666], [4.264, 4.587, 9.747], [-0.173, 9.162, 9.777], [0.126, 4.556, 10.007], [-4.839, 7.062, 11.231], [0.043, 2.133, 11.471], [-4.598, 11.595, 11.455], [-0.02, 7.011, 11.654], [-6.913, 9.558, 11.687], [-2.524, 5.747, 12.644], [-1.069, 3.964, 14.682], [-7.144, 9.933, 14.738], [-3.782, 7.165, 14.888], [0.66, 2.46, 16.548], [-5.436, 8.664, 16.78], [-2.314, 5.539, 16.858], [2.932, 4.673, 16.915], [-3.193, 10.89, 16.952], [-0.082, 7.813, 16.983], [-1.842, 9.154, 19.04], [-4.952, 12.239, 19.002], [1.241, 6.043, 19.035], [-0.932, 3.778, 19.061], [-4.076, 6.942, 19.108], [-7.205, 10.058, 19.018], [-5.318, 8.839, 21.214], [0.919, 2.628, 21.248], [-2.152, 5.71, 21.194], [0.033, 7.936, 21.208], [-3.092, 11.026, 21.206], [3.126, 4.822, 21.203], [-4.905, 12.281, 23.433], [1.271, 6.094, 23.394], [-1.795, 9.193, 23.406], [-4.005, 6.963, 23.354], [-7.134, 10.058, 23.402], [-0.96, 3.88, 23.39]]}, "structure_relaxed_in_r2scan": {"lattice_angstrom": [[4.639, 4.639, 0.0], [-9.278, 9.278, 0.0], [3.298, 0.396, 41.661]], "species": ["Te", "Te", "Te", "Y", "Y", "Y", "Te", "Te", "Te", "Te", "Y", "Te", "Cd", "Te", "Cd", "Cd", "Cd", "Te", "Te", "Te", "Te", "Cd", "Cd", "Cd", "Cd", "Te", "Te", "Te", "Te", "Cd", "Cd", "Cd", "Cd", "Te", "Te", "Te", "Te", "Cd", "Cd", "Cd", "Cd", "Te", "Te", "Te", "Te", "Cd", "Cd", "Cd", "Cd", "Te", "Te", "Te", "Te", "Cd", "Cd", "Cd", "Cd", "Te", "Te", "Te", "Te", "Cd", "Cd", "Cd", "Cd", "Te", "Te", "Te", "Te", "Y", "Y", "Te", "Te", "Te", "Y", "Y", "Y", "Te", "Te", "Te", "Y", "Y", "Y", "Te", "Te", "Te", "Y", "Y", "Y", "Te", "Te", "Te", "Y", "Y", "Y", "Te", "Te", "Te"], "cartesian_positions_angstrom": [[-6.453, 10.552, -16.199], [-0.293, 4.348, -16.2], [-3.486, 7.326, -16.186], [1.942, 6.661, -15.891], [-4.104, 12.779, -15.892], [-1.209, 9.634, -15.761], [-0.67, 0.887, -14.112], [-2.828, 11.118, -13.945], [0.127, 7.799, -13.892], [-6.991, 9.521, -11.418], [0.057, 2.292, -11.449], [-1.723, 4.693, -11.484], [1.022, 7.35, -11.085], [2.161, 4.622, -11.028], [-4.546, 13.239, -9.973], [-5.298, 9.125, -9.294], [-0.146, 4.702, -9.118], [-0.048, 7.306, -8.262], [-0.056, 2.047, -8.179], [-4.613, 6.64, -8.385], [-4.541, 11.432, -7.931], [-2.016, 11.583, -6.517], [2.261, 2.337, -6.547], [-2.433, 2.325, -6.587], [-2.466, 6.998, -6.621], [-6.959, 9.278, -4.92], [2.32, 4.639, -4.92], [-2.32, 4.639, -4.92], [-2.32, 9.278, -4.92], [0.0, 9.278, -3.28], [-4.639, 9.278, -3.28], [4.639, 4.639, -3.28], [0.0, 4.639, -3.28], [-4.639, 6.959, -1.64], [-4.639, 11.598, -1.64], [0.0, 2.32, -1.64], [0.0, 6.959, -1.64], [-2.32, 2.32, 0.0], [-2.32, 6.959, 0.0], [-2.32, 11.598, 0.0], [2.32, 2.32, 0.0], [-2.32, 4.639, 1.64], [-2.32, 9.278, 1.64], [-6.959, 9.278, 1.64], [2.32, 4.639, 1.64], [4.639, 4.639, 3.28], [0.0, 4.639, 3.28], [0.0, 9.278, 3.28], [-4.639, 9.278, 3.28], [0.0, 2.32, 4.92], [0.0, 6.959, 4.92], [-4.639, 6.959, 4.92], [-4.639, 11.598, 4.92], [-2.308, 11.724, 6.551], [2.31, 2.232, 6.57], [2.326, 7.065, 6.566], [-2.326, 6.757, 6.544], [-2.212, 9.243, 7.921], [2.146, 4.642, 8.042], [-2.302, 4.61, 8.375], [-6.943, 9.284, 8.348], [-4.257, 9.4, 9.711], [4.292, 4.567, 9.737], [-0.168, 9.181, 9.812], [0.131, 4.592, 10.029], [-4.858, 7.048, 11.272], [0.035, 2.13, 11.438], [-4.61, 11.59, 11.497], [-0.012, 7.014, 11.661], [-6.936, 9.543, 11.76], [-2.507, 5.763, 12.756], [-1.035, 3.995, 14.721], [-7.114, 9.983, 14.743], [-3.691, 7.269, 14.939], [0.569, 2.374, 16.625], [-5.563, 8.536, 16.817], [-2.437, 5.454, 16.905], [2.959, 4.712, 16.918], [-3.188, 10.917, 16.948], [-0.068, 7.84, 16.967], [-1.545, 9.466, 19.029], [-4.658, 12.557, 19.027], [1.55, 6.364, 19.042], [-0.785, 3.949, 19.05], [-3.943, 7.092, 19.127], [-7.06, 10.205, 18.999], [-5.725, 8.492, 21.197], [0.522, 2.233, 21.214], [-2.521, 5.307, 21.194], [-0.186, 7.75, 21.211], [-3.274, 10.814, 21.21], [2.901, 4.633, 21.208], [-4.648, 12.553, 23.396], [1.497, 6.328, 23.406], [-1.586, 9.412, 23.436], [-3.959, 7.027, 23.361], [-7.042, 10.168, 23.419], [-0.878, 3.96, 23.427]]}}, {"contact_face": "(100)", "contact_strains_percent": [6.4, 6.4], "area_angstrom2": 43.0, "formula": "Cd14Te26Y10", "electron_barrier_eV": 0.2, "hole_barrier_eV": 1.05, "interface_energy_J_per_m2": -0.42, "k_mesh": [4, 4, 1], "largest_force_eV_per_angstrom": 0.059, "relaxation_settled": true, "thickest_mixed_layer_angstrom": 0.0, "contact_atoms": 20, "contact_atoms_over_3.6_angstrom_from_the_semiconductors": 16, "structure_from_the_learned_potential": {"lattice_angstrom": [[4.639, 4.639, 0.0], [-4.639, 4.639, 0.0], [4.509, -0.143, 40.373]], "species": ["Te", "Te", "Y", "Y", "Te", "Te", "Cd", "Cd", "Te", "Te", "Cd", "Cd", "Te", "Te", "Cd", "Cd", "Te", "Te", "Cd", "Cd", "Te", "Te", "Cd", "Cd", "Te", "Te", "Cd", "Cd", "Te", "Te", "Cd", "Cd", "Te", "Te", "Y", "Y", "Te", "Te", "Y", "Y", "Te", "Te", "Y", "Y", "Te", "Te", "Y", "Y", "Te", "Te"], "cartesian_positions_angstrom": [[0.022, 4.768, -14.339], [0.016, 9.407, -14.34], [-2.302, 6.956, -13.675], [2.337, 7.031, -13.686], [-2.307, 4.649, -11.486], [2.334, 4.654, -11.516], [-4.637, 4.635, -9.81], [0.029, 4.635, -9.811], [0.01, 2.317, -8.199], [0.01, 6.956, -8.199], [-2.308, 2.32, -6.541], [2.332, 2.319, -6.541], [-2.32, 4.639, -4.92], [2.32, 4.639, -4.92], [4.639, 4.639, -3.28], [0.0, 4.639, -3.28], [0.0, 2.32, -1.64], [0.0, 6.959, -1.64], [2.32, 6.959, 0.0], [2.32, 2.32, 0.0], [-2.32, 4.639, 1.64], [2.32, 4.639, 1.64], [4.639, 4.639, 3.28], [0.0, 4.639, 3.28], [0.0, 2.32, 4.92], [0.0, 6.959, 4.92], [2.321, 6.944, 6.54], [2.321, 2.314, 6.54], [-2.329, 4.63, 8.191], [2.308, 4.631, 8.203], [-0.002, -0.013, 9.806], [-0.015, 4.627, 9.81], [-0.031, 6.948, 11.497], [-0.033, 2.305, 11.496], [2.267, 2.373, 13.678], [2.268, 6.89, 13.68], [-0.093, 4.63, 14.328], [4.516, 4.626, 14.337], [0.283, 4.632, 17.3], [4.118, 4.621, 17.312], [2.202, 2.14, 17.049], [2.212, 7.111, 17.049], [2.21, 6.414, 20.182], [2.214, 2.833, 20.182], [4.868, 4.625, 20.186], [-0.444, 4.625, 20.18], [0.279, 4.638, 23.058], [4.127, 4.632, 23.057], [2.206, 2.158, 23.316], [2.213, 7.103, 23.321]]}, "structure_relaxed_in_r2scan": {"lattice_angstrom": [[4.639, 4.639, 0.0], [-4.639, 4.639, 0.0], [4.518, -0.137, 40.31]], "species": ["Te", "Te", "Y", "Y", "Te", "Te", "Cd", "Cd", "Te", "Te", "Cd", "Cd", "Te", "Te", "Cd", "Cd", "Te", "Te", "Cd", "Cd", "Te", "Te", "Cd", "Cd", "Te", "Te", "Cd", "Cd", "Te", "Te", "Cd", "Cd", "Te", "Te", "Y", "Y", "Te", "Te", "Y", "Y", "Te", "Te", "Y", "Y", "Te", "Te", "Y", "Y", "Te", "Te"], "cartesian_positions_angstrom": [[0.002, 4.738, -14.306], [0.02, 9.379, -14.306], [-2.309, 6.974, -13.706], [2.331, 7.03, -13.715], [-2.309, 4.66, -11.469], [2.33, 4.663, -11.496], [-4.638, 4.639, -9.843], [0.02, 4.639, -9.843], [0.007, 2.321, -8.194], [0.006, 6.96, -8.194], [-2.313, 2.321, -6.564], [2.326, 2.319, -6.564], [-2.32, 4.639, -4.92], [2.32, 4.639, -4.92], [4.639, 4.639, -3.28], [0.0, 4.639, -3.28], [0.0, 2.32, -1.64], [0.0, 6.959, -1.64], [2.32, 6.959, 0.0], [2.32, 2.32, 0.0], [-2.32, 4.639, 1.64], [2.32, 4.639, 1.64], [4.639, 4.639, 3.28], [0.0, 4.639, 3.28], [0.0, 2.32, 4.92], [0.0, 6.959, 4.92], [2.319, 6.948, 6.564], [2.319, 2.315, 6.564], [-2.327, 4.631, 8.195], [2.311, 4.631, 8.203], [-0.004, -0.012, 9.846], [-0.012, 4.628, 9.849], [-0.029, 6.948, 11.497], [-0.029, 2.306, 11.496], [2.269, 2.372, 13.736], [2.27, 6.886, 13.737], [-0.051, 4.629, 14.316], [4.487, 4.628, 14.322], [0.263, 4.628, 17.305], [4.14, 4.624, 17.307], [2.206, 2.154, 17.005], [2.208, 7.097, 17.004], [2.206, 6.451, 20.186], [2.212, 2.795, 20.186], [4.854, 4.622, 20.154], [-0.436, 4.618, 20.156], [0.219, 4.648, 23.023], [4.198, 4.644, 23.021], [2.207, 2.192, 23.325], [2.21, 7.074, 23.33]]}}], "notes_on_the_results": {"notes": ["at electron barriers under 0.12 eV the Fermi level is inside r²SCAN's own conduction band, whose electrons may hold the barrier up", "in 1 of its 3 cells the two crystals have mixed, so the interface isn't abrupt: the barrier there is that of the mixed layer found, and not of the contact's own crystal and face, and the interface energy includes the heat of that reaction, as far as this thin cell and short search let it go", "the search could add or remove atoms at the chemical potentials given, as if from a reservoir, and the interface energy includes what that gained; had the two crystals been their only source, with pure elements left over, the same cells would give −0.16 J/m², or less if those elements reacted in turn", "the calculated gap is 0.2 to 0.4 eV narrower than the measured one"]}, "run_times": ["structure search with the learned potential PET-MAD, 3 runs (50 to 108 atoms): 233 to 420 s each on 16 vCPUs (AMD EPYC).", "r²SCAN relaxation in our DFT code, 3 runs (50 to 108 atoms): 31 to 266 s each on 16 vCPUs (AMD EPYC).", "r²SCAN single point in our DFT code (108 atoms): 342 s on 60 vCPUs (AMD EPYC).", "r²SCAN single point in our DFT code, 2 runs (50 to 98 atoms): 44 to 97 s each on 16 vCPUs (AMD EPYC)."]}